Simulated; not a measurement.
{"formula": "C16H28Cl6MnN4", "space_group": "P-1", "property": "magnetic ordering temperature, exchange couplings and magnons", "method": {"name": "r²SCAN+rVV10 fit to collinear orders' energies, with a classical Monte Carlo", "program": "The DFT code and UppASD 6.0.2", "known_error": "On insulators in our tests, it came within a quarter of the measured ordering temperature for 8 of 17, and was mostly too high."}, "notes": ["These values belong to the calculated collinear order, which may well not be the real one, and another order would have others.", "The couplings are from the energies of collinear orders, with the relaxed crystal held. 14 runs were made, in cells of up to 110 atoms. The k-meshes have 12 points.", "The model leaves out anisotropy, which can hold a collinear order against a small gain.", "The Curie–Weiss temperature is much rougher than an ordering temperature, and can have the wrong sign where couplings compete.", "A coupling's neighbours are the number of such pairs that an atom of its first site has, on average.", "With the same couplings, quantum spins S would have mean-field and Curie–Weiss temperatures (S + 1)/S times as large as these classical ones.", "For Cr, Mn, Fe and Ni, r²SCAN's couplings are about 1.2 to 2.2 times too strong (judging by Alaei et al., arXiv:2504.15764). Classical spins order too low, which partly hides that in the temperature.", "The remaining notes are on the crystal's structure and ground state.", "Without a U, the gap in r²SCAN+rVV10 of a compound with moments on an open d shell can be several times too narrow.", "r²SCAN+rVV10 can choose the wrong magnetic order, or give one to a crystal that really has none."], "caution": "Some of these results are doubtful; see the notes after them.", "structure": {"cell": {"a": 7.429, "b": 8.263, "c": 10.434, "alpha": 101.92, "beta": 99.7, "gamma": 112.48}, "sites": [["N", "2i", 0.1769, 0.4127, 0.8314], ["N", "2i", 0.4203, 0.9712, 0.8162], ["H", "2i", 0.0891, 0.4134, 0.2546], ["H", "2i", 0.1071, 0.2799, 0.8357], ["H", "2i", 0.0922, 0.8795, 0.5305], ["H", "2i", 0.1196, 0.4929, 0.8841], ["H", "2i", 0.206, 0.321, 0.637], ["H", "2i", 0.2479, 0.5532, 0.6885], ["H", "2i", 0.2671, 0.9283, 0.805], ["H", "2i", 0.3286, 0.4688, 0.8815], ["H", "2i", 0.3612, 0.9364, 0.287], ["H", "2i", 0.3792, 0.2202, 0.4192], ["H", "2i", 0.4393, 0.5029, 0.3759], ["H", "2i", 0.433, 0.1219, 0.6782], ["H", "2i", 0.4672, 0.8759, 0.8417], ["H", "2i", 0.4944, 0.0879, 0.8981], ["Mn", "1a", 0, 0, 0], ["C", "2i", 0.0663, 0.6408, 0.3851], ["C", "2i", 0.1504, 0.4146, 0.6869], ["C", "2i", 0.1654, 0.5349, 0.3423], ["C", "2i", 0.1685, 0.7964, 0.4974], ["C", "2i", 0.3642, 0.5855, 0.4119], ["C", "2i", 0.3673, 0.8459, 0.5692], ["C", "2i", 0.4652, 0.7395, 0.5256], ["C", "2i", 0.4749, 0.0125, 0.6915], ["Cl", "2i", 0.0111, 0.0218, 0.244], ["Cl", "2i", 0.1419, 0.7644, 0.9953], ["Cl", "2i", 0.3696, 0.2659, 0.0726]], "relaxed_in": "r²SCAN+rVV10", "starting_structure": "a measured one from the Crystallography Open Database"}, "values": {"curie_temperature_K": null, "mean_field_temperature_K": null, "curie_weiss_temperature_K": -1.4, "model_keeps_the_order": false, "magnon_bandwidth_meV": null, "mean_spins_with_what_they_induce_μB": {"Mn": 5.0}, "chief_couplings": [{"pair": "Mn–Mn", "distance_Å": 7.43, "neighbours": 2, "J_meV": -0.13}, {"pair": "Mn–Mn", "distance_Å": 8.26, "neighbours": 2, "J_meV": -0.03}, {"pair": "Mn–Mn", "distance_Å": 8.75, "neighbours": 2, "J_meV": -0.02}, {"pair": "Mn–Mn", "distance_Å": 10.43, "neighbours": 2, "J_meV": 0.0}]}, "ground_state": {"method": "r²SCAN+rVV10", "program": "dft", "energy_above_hull_meV_per_atom": 107, "magnetic_order": "ferromagnetic", "kind_of_order_is_decided_in_this_method": false}, "notes_on_the_results": {"notes": ["They are fitted to E = −Σ J e·e over pairs of unit vectors, so a positive J favours parallel spins. There are 4 couplings, out to 10.4 Å, which take in those of longer bonds. The fit misses the energies by 0.00 meV per spin, where those energies span 0.32 meV per spin. One of the orders lies 0.31 meV per spin below the calculated order.", "All of one atom's couplings add up to: Mn −0.36 meV.", "Cooled in UppASD, the model ends in another collinear order, 0.31 meV per spin below this order. In that state the Mn–Mn pairs at 7.43 Å that are parallel in this order have a mean cosine of −1.00, and the Mn–Mn pairs at 8.26 Å that are parallel in this order have a mean cosine of −1.00.", "In a classical Monte Carlo (UppASD) the cooled state orders at 0.27 K, against 1.0 K in mean field. Since that state isn't the collinear order that was calculated, neither of its temperatures is given as a value. In one direction the order has next to no stiffness, so the Monte Carlo's figure depends much on the shape of the sample that was simulated, and isn't given as a value.", "The remaining notes are on the crystal's structure and ground state.", "The magnetic order is undecided, since the lowest states are too close to rank with confidence. The spins lie 7.4 Å or more apart and hardly couple, so they would be paramagnetic at all but the lowest temperatures."]}, "run_times": {"this_property": ["r²SCAN+rVV10 single point, 14 runs (110 atoms, 12 k-points, spin-polarised): 13 to 23 s each on 16 vCPUs (AMD EPYC), summing to 4.3 min.", "UppASD, classical Heisenberg Monte Carlo temperature scan with the model's ground state (1 spin and 4 couplings per cell, supercells of some thousands of spins): 28 s on 16 vCPUs (AMD EPYC).", "Together these used 77 vCPU-minutes."]}}